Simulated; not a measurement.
{"formula": "CuSbTe3", "space_group": "P2_1/m", "property": "orbital make-up of the electronic states", "method": {"name": "r²SCAN+rVV10, with Löwdin's projections of the states", "program": "our DFT code", "known_error": "In our tests on 61 crystals, our DFT code and VASP agreed within 0.05 eV on a centre and 1 point on a share nine times in ten, but another choice of orbitals often changes a share by 10 to 60% of itself, and typically moves a centre by 0.1 eV, or by 0.3 for an early metal's d and 0.7 for a metal's p."}, "notes": ["Our DFT code projects the states on free atoms' orbitals, made orthogonal by Löwdin's method, and our own script averages over energy, so counts and shares are approximate.", "A shell's centre is the mean energy of the middle 80% of its filled states, over all its element's atoms, and its marks are the means around their 10% and 90% points. Its count includes its share of the bonds, so a formally empty shell has one too.", "Energies are from the Fermi level, and states are counted down to −12 eV, or −17 for Sb 5s, Sb 5p, Te 5s and Te 5p. A shell may have gaps between its marks, so its centre is a mean and needn't be a level. Weight in a distant band can pull a mark far out, and the centre too.", "Densities of states are of both spins, and are converged to about 5%, except beside narrow peaks and in dips. Those at the Fermi level are averaged over about 0.1 eV, so beside a steep edge they take in its tail.", "The rest of the states lies in shells that aren't named, such as most elements' outer s, or in no orbital, as between the atoms. Most metals' empty p shells aren't projected on, so their neighbours' counts and shares take in part of that weight.", "These states are calculated without spin–orbit coupling, which would split Sb 5p and Te 5p."], "caution": "The crystal's structure or ground state is in some doubt; see the notes after the results.", "structure": {"cell": {"a": 7.529, "b": 3.99, "c": 9.499, "beta": 93.05}, "sites": [["Cu", "2e", 0.141, 0.25, 0.0909], ["Sb", "2e", 0.5766, 0.25, 0.319], ["Te", "2e", 0.0362, 0.25, 0.8129], ["Te", "2e", 0.2622, 0.25, 0.4855], ["Te", "2e", 0.6354, 0.25, 0.9032]], "relaxed_in": "r²SCAN+rVV10", "starting_structure": "a calculated one from the Alexandria database"}, "values": {"filled_shells": {"Cu 3d": {"electrons_per_atom": 9.7, "centre_eV": -3.16, "lower_mark_eV": -4.2, "upper_mark_eV": -2.0}, "Sb 5s": {"electrons_per_atom": 1.9, "centre_eV": -9.18, "lower_mark_eV": -12.8, "upper_mark_eV": -3.0}, "Sb 5p": {"electrons_per_atom": 2.8, "centre_eV": null, "lower_mark_eV": null, "upper_mark_eV": -1.5}, "Te 5s": {"electrons_per_atom": 1.9, "centre_eV": -11.46, "lower_mark_eV": -12.9, "upper_mark_eV": -6.8}, "Te 5p": {"electrons_per_atom": 4.3, "centre_eV": -3.08, "lower_mark_eV": -5.9, "upper_mark_eV": -0.8}}, "states_at_the_fermi_level_per_eV_per_atom": 0.36, "mean_states_per_eV_per_atom_in_ranges_from_the_fermi_level": {"−1.5 to 0 eV": 0.51, "−0.3 to 0 eV": 0.4, "0 to 0.3 eV": 0.39, "0 to 1.5 eV": 0.42}, "shares_at_the_fermi_level_percent": {"Te 5p": 73, "Cu 3d": 12, "Sb 5p": 7, "Te 5s": 3, "Sb 5s": 2, "the rest": 3}, "states_at_the_fermi_level_per_eV_per_atom_of_its_element": {"Cu 3d": 0.22, "Sb 5s": 0.036, "Sb 5p": 0.13, "Te 5s": 0.016, "Te 5p": 0.44}}, "ground_state": {"method": "r²SCAN+rVV10", "program": "our DFT code", "energy_above_hull_meV_per_atom": 89, "magnetic_order": "none"}, "notes_on_the_results": {"notes": ["Part of Sb 5p lies far down, among the s bands, which pull its lower mark down to −9.3 eV, and can pull its centre too, which comes out at −3.86 eV, so neither is given as a value.", "Within 1.5 eV of the Fermi level the density of states, per eV and atom and averaged over about 0.1 eV, is highest (0.79) at +1.45 eV. Within 1.5 eV of the Fermi level it is lowest (0.23) at +1.05 eV.", "The remaining notes are on the crystal's structure and ground state.", "Started from a learned potential's guess instead, DFT relaxes the crystal into another form, with space group P2_1/m and 28.09 Å³ per atom, which is 21 meV per atom lower, and which the energy above the hull doesn't count."]}, "run_times": {"this_property": ["Our DFT code, r²SCAN+rVV10 single point with density of states (10 atoms, 180 k-points, 1,071-point k-mesh for the density of states): 79 s on 16 vCPUs (Intel Xeon)."]}}